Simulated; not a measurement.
{"material": "amorphous As₄₀Ge₁₈Se₄₂", "nominal_atomic_percent": {"As": 40.0, "Ge": 18.0, "Se": 42.0}, "how_its_cells_were_made": "A learned potential (a NEP) cooled 6 melts of about 100 atoms (starting temperature 1200 K) at 0.7 K/ps, under 0.3 GPa, and another, PET-MAD, annealed them. VASP, in r²SCAN+rVV10 without spin, then relaxed each glass's atoms and volume at 0 K. The melts were cooled under a load, which was chosen to bring six trial glasses near their measured densities. So fast a quench leaves more disorder than a real glass has, and the composition may really crystallise or unmix.", "cell": "Number 6 of 6. One cell's values scatter about the glass's.", "atoms_in_the_cell": {"As": 40, "Ge": 18, "Se": 42}, "structure": {"method": "A learned potential's quench, last relaxed in r²SCAN+rVV10 by our DFT code.", "cubic_cell_side_angstrom": 14.166, "positions_angstrom": {"As": [[11.89, 7.67, 10.61], [2.8, 5.74, 12.22], [10.92, 3.88, 1.7], [8.1, 6.18, 0.56], [11.63, 1.51, 9.42], [7.34, 13.9, 8.03], [5.35, 4.29, 2.39], [12.02, 5.16, 10.08], [4.08, 10.59, 0.41], [5.34, 8.94, 11.37], [2.37, 8.03, 13.12], [9.17, 3.46, 3.4], [6.93, 8.58, 7.9], [3.4, 6.14, 4.31], [0.83, 4.04, 12.1], [10.4, 6.27, 1.52], [5.82, 6.56, 10.91], [8.88, 8.36, 9.48], [9.99, 6.85, 7.86], [4.5, 8.01, 5.63], [1.86, 3.74, 2.28], [8.86, 13.83, 1.88], [12.08, 0.7, 3.56], [3.76, 0.9, 1.3], [9.0, 7.55, 12.87], [1.41, 9.8, 6.47], [8.03, 7.03, 6.29], [3.78, 3.33, 0.74], [13.27, 7.62, 12.67], [6.2, 11.8, 0.97], [2.0, 11.71, 7.97], [10.27, 1.84, 7.3], [2.55, 0.74, 10.38], [1.58, 0.56, 0.12], [6.08, 10.64, 3.22], [2.87, 8.87, 10.82], [3.53, 1.39, 8.09], [4.79, 8.39, 13.72], [8.27, 6.39, 10.84], [9.63, 1.07, 3.76]], "Ge": [[6.88, 2.11, 7.72], [4.99, 13.66, 8.77], [0.88, 7.3, 2.7], [8.34, 13.8, 10.27], [7.38, 3.09, 1.75], [11.19, 6.47, 13.36], [12.69, 2.81, 4.65], [3.09, 9.78, 4.64], [9.39, 10.4, 4.75], [11.42, 8.67, 7.2], [13.04, 10.13, 3.99], [11.99, 12.61, 11.69], [0.76, 11.22, 13.57], [8.85, 11.71, 12.87], [9.44, 14.06, 13.62], [12.79, 9.75, 14.03], [14.15, 0.48, 6.59], [4.74, 2.9, 4.33]], "Se": [[12.71, 4.64, 3.19], [0.26, 2.27, 1.2], [5.12, 2.98, 9.0], [1.91, 13.31, 6.16], [2.45, 9.04, 2.46], [7.55, 11.93, 4.62], [4.14, 11.82, 4.0], [10.74, 10.61, 11.89], [11.39, 4.35, 12.26], [1.06, 6.45, 4.9], [0.65, 2.54, 5.65], [5.79, 6.53, 8.52], [13.04, 8.42, 2.06], [7.88, 10.22, 0.26], [8.43, 1.31, 11.93], [3.14, 1.2, 3.61], [8.57, 8.21, 4.28], [3.05, 11.58, 12.65], [8.74, 3.35, 8.48], [13.16, 8.78, 8.88], [12.21, 8.05, 5.12], [11.8, 0.03, 13.4], [13.81, 0.63, 8.93], [0.11, 4.31, 9.83], [6.79, 0.79, 1.62], [7.95, 3.96, 13.76], [0.08, 12.23, 11.37], [2.96, 8.2, 7.45], [10.77, 13.36, 9.6], [2.41, 6.62, 10.04], [11.3, 3.75, 6.33], [6.52, 1.68, 5.36], [0.74, 12.78, 1.27], [2.9, 2.81, 11.59], [10.15, 10.72, 7.0], [3.9, 4.45, 5.94], [12.15, 13.72, 5.7], [1.32, 5.75, 0.98], [4.67, 14.01, 11.12], [7.36, 11.79, 11.02], [4.4, 11.46, 8.06], [10.89, 11.09, 3.09]]}}, "density": {"method": "The volume that VASP's r²SCAN+rVV10 gave after the learned potential's quench.", "known_error": "It was about 4% under the measured density in 32 chalcogenide glasses and films.", "g_per_cm3": 4.45}, "thermal_conductivity": {"method": "Calculated by the harmonic theory of Allen and Feldman, in r²SCAN+rVV10 without spin, by our plane-wave PAW DFT code. That relaxed the cell's atoms again at its volume, to 0.003 eV/Å, and found its force constants by perturbation theory, at 300 eV and Γ. They were interpolated to 4×4×4 wavevectors, with the long-ranged forces of the Born charges. A mode's diffusivity sums its couplings to the others by the heat flux, and we gave that sum's delta function a Gaussian's standard deviation of 0.44 meV, which is four spacings of the lower half of the modes. The modes have Bose–Einstein statistics, and the structure is frozen at every temperature. Anharmonicity, the long free paths of sound waves, any electrons' heat and a film's interfaces are left out.", "known_error": "It usually reads low, and it failed its check on changes. For about 35 chalcogenide glasses and films at room temperature, it gave a median of about 0.75 of the measured value, and 0.6 to 1.15 for eight in ten. Most bulk selenides read about 0.7, as did Ge₂Sb₂Te₅, the best-measured film, while one laboratory's films and two Te-rich glasses mostly read high. It followed the changes among bulk Ge–Ga–Se glasses, but among like tellurides it did worse than assuming none. Other temperatures are unchecked, and many such glasses soften or crystallise below 600 K.", "at_300_k_w_per_m_k": 0.162, "along_x_y_and_z_at_300_k_w_per_m_k": [0.182, 0.14, 0.165], "by_temperature_w_per_m_k": {"100 K": 0.145, "150 K": 0.155, "200 K": 0.159, "250 K": 0.161, "300 K": 0.162, "400 K": 0.164, "500 K": 0.164, "600 K": 0.165}}, "dielectric_response": {"method": "Perturbation theory in r²SCAN+rVV10 by our DFT code, on one shifted k-point, with the ions' part from the harmonic modes at Γ. One soft mode can dominate that part in a cell.", "known_error": "These weren't checked against measurements, and defect levels in a quenched cell's gap can inflate them. In 99 chalcogenide cells the electronic constant was a median 6% above that of a method in VASP, and the static one 9%. In this cell, the program warned that the k-points may be too few for this response.", "electronic_dielectric_constant": 8.69, "static_dielectric_constant": 11.3, "mean_born_charges_e": {"As": 0.42, "Ge": 2.16, "Se": -1.32}}, "run_times": ["r²SCAN+rVV10 relaxation, perturbation theory with a field and Allen–Feldman sums in our DFT code (100 atoms): 976 s on 16 vCPUs (AMD EPYC)."]}